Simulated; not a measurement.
{"formula": "Er3BeCrS7", "space_group": "P6_3", "property": "magnetic ground state among collinear orders", "method": {"name": "r²SCAN", "program": "our DFT code", "known_error": "On insulators without a U in our tests, it told rightly whether a magnet has a net moment or is an antiferromagnet in 124 of 135, missed measured ordered moments by 0.4 μB on average, and gave an order to 9 of 22 that really have none. Its competing phases and elements may have used one too. Put on one zero, their energies agreed within 0.13 meV per atom in nine of ten, but about one magnetic run in fifty ended in another state."}, "notes": ["The moments are spins alone, and a site's is that within a sphere whose radius is about 0.4 of its atom's shortest bond.", "Er is calculated as trivalent, with its 4f electrons held in the core, so their moment and levels are left out. Its PAW file is pslibrary's, regenerated with an added f projector that was set by agreement with VASP."], "caution": "Some of these results are doubtful; see the notes after them.", "values": {"magnetic_order_without_4f_moments": "antiferromagnetic", "kind_of_order_is_decided_in_this_method": true, "net_moment_without_4f_moments_μB_per_formula_unit": 0.0, "site_moments_without_4f_moments_μB": {"Cr": [2.62, -2.62]}, "list_of_orders": [{"order": "the ground state's order (spins opposed in all of the Cr–Cr pairs at 3.01 Å and none at 9.47 Å)", "energy_meV_per_magnetic_atom": -70}, {"order": "spins opposed in all of the Cr–Cr pairs at 3.01 Å and 2/3 at 9.47 Å", "energy_meV_per_magnetic_atom": -70}, {"order": "spins opposed in half of the Cr–Cr pairs at 3.01 Å and 2/3 at 9.47 Å", "energy_meV_per_magnetic_atom": -39}, {"order": "spins opposed in half of the Cr–Cr pairs at 3.01 Å and none at 9.47 Å", "energy_meV_per_magnetic_atom": -38}, {"order": "parallel spins", "energy_meV_per_magnetic_atom": 0}]}, "structure": {"cell": {"a": 9.484, "c": 5.999}, "sites": [["Er", "6c", 0.1549, 0.3958, 0], ["Be", "2b", "1/3", "2/3", 0.4129], ["Cr", "2a", 0, 0, 0.3344], ["S", "2b", "1/3", "2/3", 0.764], ["S", "6c", 0.099, 0.2291, 0.5907], ["S", "6c", 0.0999, 0.5791, 0.2767]], "relaxed_in": "r²SCAN", "starting_structure": "a calculated one from the Materials Project"}, "ground_state": {"method": "r²SCAN", "program": "our DFT code", "energy_above_hull_meV_per_atom": 55}, "notes_on_the_results": {"notes": ["By their coarse meshes of k-points, the list's energies can be several meV off.", "Spins are opposed in all of the Cr–Cr pairs at 3.00 Å. The spins form alternating (001) layers, 3.0 Å apart.", "This is the lowest state found from seven collinear starts. The list's distances and energies, per Cr, are from rougher runs with fewer k-points, on the structure relaxed from parallel spins. With the two compared states relaxed and with the full k-points, this state lies 71 meV per Cr below parallel spins. The list leaves out further states, from +0.2 up.", "Without a U, the gap in r²SCAN of a compound with moments on an open d shell can be several times too narrow."]}}